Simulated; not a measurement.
{"formula": "CaNi9Si2", "space_group": "I4_1/amd", "property": "orbital make-up of the electronic states", "method": {"name": "r²SCAN, with Löwdin's projections of the states", "program": "our DFT code", "known_error": "In our tests on 61 crystals, our DFT code and VASP agreed within 0.05 eV on a centre and 1 point on a share nine times in ten, but another choice of orbitals often changes a share by 10 to 60% of itself, and typically moves a centre by 0.1 eV, or by 0.3 for an early metal's d and 0.7 for a metal's p."}, "notes": ["Our DFT code projects the states on free atoms' orbitals, made orthogonal by Löwdin's method, and our own script averages over energy, so counts and shares are approximate.", "A shell's centre is the mean energy of the middle 80% of its filled states, over all its element's atoms, and its marks are the means around their 10% and 90% points. Its count includes its share of the bonds, so a formally empty shell has one too.", "Energies are from the Fermi level, and states are counted down to −12 eV, or −17 for Si 3p. A shell may have gaps between its marks, so its centre is a mean and needn't be a level. Weight in a distant band can pull a mark far out, and the centre too.", "Densities of states are of both spins, and are converged to about 5%, except beside narrow peaks and in dips. Those at the Fermi level are averaged over about 0.1 eV, so beside a steep edge they take in its tail.", "The rest of the states lies in shells that aren't named, such as most elements' outer s, or in no orbital, as between the atoms. Most metals' empty p shells aren't projected on, so their neighbours' counts and shares take in part of that weight.", "The empty d shell of Ca is projected on for the shares, and not for the counts.", "The d shell of Ca is wide enough to take in part of the neighbours' states, so its weight at the Fermi level can be too high."], "structure": {"origin_choice": 2, "cell": {"a": 9.682, "c": 6.128}, "sites": [["Ca", "4a", 0, 0.75, 0.125], ["Ni", "4b", 0, 0.25, 0.375], ["Ni", "32i", 0.1245, 0.0469, 0.1866], ["Si", "8d", 0, 0, 0.5]], "relaxed_in": "r²SCAN", "starting_structure": "a calculated one from the Open Quantum Materials Database"}, "values": {"filled_shells": {"Ni 3d": {"electrons_per_atom": 8.9, "centre_eV": -1.92, "lower_mark_eV": -3.8, "upper_mark_eV": -0.5}, "Si 3p": {"electrons_per_atom": 3.1, "centre_eV": -4.75, "lower_mark_eV": -6.8, "upper_mark_eV": -1.9}}, "states_at_the_fermi_level_per_eV_per_atom": 0.86, "mean_states_per_eV_per_atom_in_ranges_from_the_fermi_level": {"−1.5 to 0 eV": 1.94, "−0.3 to 0 eV": 1.33, "0 to 0.3 eV": 0.54, "0 to 1.5 eV": 0.47}, "shares_at_the_fermi_level_percent": {"Ni 3d": 83, "Si 3p": 3, "Ca 3d": 2, "the rest": 12}, "states_at_the_fermi_level_per_eV_per_atom_of_its_element": {"Ca 3d": 0.17, "Ni 3d": 0.95, "Si 3p": 0.17}}, "ground_state": {"method": "r²SCAN", "program": "our DFT code", "energy_above_hull_meV_per_atom": 0, "magnetic_order": "none"}, "notes_on_the_results": {"notes": ["Within 1.5 eV of the Fermi level the density of states, per eV and atom and averaged over about 0.1 eV, is highest (2.44) at −1.20 eV. Within 1.5 eV of the Fermi level it is lowest (0.38) at +0.35 eV."]}, "run_times": {"this_property": ["Our DFT code, r²SCAN single point with density of states, 2 runs (24 atoms, 7×7×7 k-mesh, 13×13×13 k-mesh for the density of states): 2.3 to 2.8 min each on 16 vCPUs (Intel Xeon).", "Of these, the runs added for the analysis of the shells (methods run: r²SCAN) used 37 vCPU-minutes.", "Of these, the runs added for the analysis of the Fermi level (methods run: r²SCAN) used 44 vCPU-minutes.", "A calculation may also rest on runs that weren't added for it."]}}